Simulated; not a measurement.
{"material": "YPb₃ on AlGaSb₂(001)", "family": "metallic compounds on III–V and II–VI semiconductors", "design": {"semiconductor": "AlGaSb2", "face": "(001)", "contact": "YPb3"}, "name": "YPb₃ on AlGaSb₂(001)", "semiconductor": "AlGaSb2", "semiconductor_face": "(001)", "contact": "YPb3", "contact_structure": "relaxed from COD 1522335", "contact_space_group": "Pm-3m", "spin": "none, so any magnetic order is left out", "terminating_element": null, "segregated_element": null, "method": "Periodic cells of alternating semiconductor and contact, each with two interfaces and its own orientation of the contact, which takes the strain. The learned potential PET-MAD chose each cell's endings and arrangement. Our DFT code then relaxed all but the semiconductor's middle in r²SCAN (PAW, 480 eV). A barrier joins r²SCAN's Fermi level to the bulk's HSE06 band edges through the electrostatic potential in that middle, with spin–orbit coupling in the valence edge. It and the interface energy are means of the cell's two interfaces. The interface energy is against the bulk semiconductor and the strained contact, whose strain energy is the learned potential's, at the chemical potentials given, which are in the middle of any range that is left free, and against the pure element for any added atoms. That with no reservoir has each cell at the potentials that favour it least, of those that the two crystals allow with the difference between the two mixed elements held as given. A relaxation has settled once its forces are under 0.12 eV/Å and the next step promises under 0.03 eV, or once they are under 0.35 eV/Å and two steps have gained under 0.03 eV.", "check_against_measurements": {"summary": "This method failed its comparison with measurements on such contacts. Against 47 published barriers of cleanly laid contacts on III–V crystals, nearly all pure metals and two on an antimony-covered face, it was 0.30 eV off (root mean square), and 0.19 eV too low on average. The difference between two contacts on one crystal was 0.22 eV off, which is worse than the 0.17 eV of predicting none, though the difference between two semiconductors under one metal did beat that. These compounds, the ordered alloys and interface energies are unchecked. So these values are this method's, and aren't known to be a real contact's.", "properties": {}}, "notes": ["every interface is clean and at 0 K; the search lets the outer 3 to 4 Å of each crystal mix, which for a reactive metal can take up most or all of the contact, as that may be only 11 Å thick", "the search is short and can miss the lowest arrangement, and the barriers have no image lowering or band bending", "the k-mesh is shifted to leave out the zone's centre, so states at a band's very edge aren't sampled; a negative barrier means that the Fermi level lies in the band, and its size is rough", "VASP supplied the band edges' small steps from the k-mesh to the true extrema, and the spin–orbit shift", "the two mixed elements' chemical potentials differ as the energies of formation of AlSb and GaSb do, or as nearly as the contact allows", "AlGaSb₂ is an ordered crystal, which stands for the alloy with equal parts", "a parent compound's calculated gap is 0.2 to 0.4 eV too narrow, so this crystal's is probably narrower than the real alloy's"], "caution": "Some of these results are doubtful; see the notes after them.", "electron_barrier_eV": 0.06, "hole_barrier_eV": 0.79, "hse06_band_gap_eV": 0.85, "interface_energy_J_per_m2": -0.05, "interface_energy_with_no_reservoir_J_per_m2": 0.46, "values_are": "means over the cells", "cells_without_a_result": 0, "barrier_standard_error_eV": 0.14, "barrier_standard_error_is": "from the 0.14 eV by which such a contact's cells usually scatter", "chemical_potentials_against_the_elements_eV": {"Al": -0.3, "Ga": -0.23, "Sb": -0.23, "Y": -0.75, "Pb": -0.25}, "cells": [{"contact_face": "(100)", "contact_strains_percent": [0.2, 0.2], "area_angstrom2": 95.0, "formula": "Al20Ga20Pb34Sb45Y18", "electron_barrier_eV": 0.06, "hole_barrier_eV": 0.79, "interface_energy_J_per_m2": -0.05, "k_mesh": [4, 4, 1], "largest_force_eV_per_angstrom": 0.069, "relaxation_settled": true, "thickest_mixed_layer_angstrom": 0.1, "contact_atoms": 52, "contact_atoms_over_3.6_angstrom_from_the_semiconductors": 40, "structure_from_the_learned_potential": {"lattice_angstrom": [[4.358, 8.716, 0.0], [-8.716, 4.358, 0.0], [0.815, -2.094, 42.278]], "species": ["Pb", "Pb", "Pb", "Pb", "Pb", "Pb", "Pb", "Pb", "Y", "Pb", "Y", "Y", "Y", "Y", "Sb", "Sb", "Sb", "Sb", "Sb", "Al", "Al", "Al", "Al", "Al", "Sb", "Sb", "Sb", "Sb", "Sb", "Ga", "Ga", "Ga", "Ga", "Ga", "Sb", "Sb", "Sb", "Sb", "Sb", "Al", "Al", "Al", "Al", "Al", "Sb", "Sb", "Sb", "Sb", "Sb", "Ga", "Ga", "Ga", "Ga", "Ga", "Sb", "Sb", "Sb", "Sb", "Sb", "Al", "Al", "Al", "Al", "Al", "Sb", "Sb", "Sb", "Sb", "Sb", "Ga", "Ga", "Ga", "Ga", "Ga", "Sb", "Sb", "Sb", "Sb", "Sb", "Al", "Al", "Al", "Al", "Al", "Sb", "Sb", "Sb", "Sb", "Sb", "Ga", "Ga", "Ga", "Ga", "Ga", "Sb", "Sb", "Sb", "Sb", "Sb", "Y", "Y", "Y", "Y", "Pb", "Y", "Pb", "Pb", "Pb", "Pb", "Pb", "Pb", "Pb", "Pb", "Y", "Pb", "Y", "Pb", "Y", "Pb", "Y", "Pb", "Pb", "Pb", "Pb", "Pb", "Pb", "Pb", "Pb", "Pb", "Y", "Pb", "Y", "Pb", "Y", "Pb", "Y", "Pb"], "cartesian_positions_angstrom": [[-6.625, 6.974, -16.508], [-4.897, 11.529, -16.423], [0.738, 6.16, -16.313], [-1.981, 1.73, -16.293], [-2.655, 5.104, -16.227], [-5.758, 3.722, -16.134], [-3.7, 8.504, -16.203], [-0.463, 9.115, -16.06], [-0.178, 3.67, -14.628], [-8.336, 5.042, -14.236], [-4.606, 6.415, -13.886], [-4.188, 2.224, -13.483], [-4.359, 10.758, -13.375], [-0.013, 6.858, -13.238], [2.121, 4.368, -12.541], [-2.245, 4.525, -12.472], [-2.232, 8.766, -12.432], [2.232, 8.72, -12.374], [-6.289, 4.233, -12.21], [-2.126, 2.272, -10.815], [-6.533, 6.582, -10.819], [2.161, 6.506, -10.752], [-2.257, 6.604, -10.725], [-2.144, 10.795, -10.621], [0.021, 2.192, -9.274], [-0.03, 6.525, -9.239], [-4.411, 6.56, -9.212], [-4.28, 2.168, -9.21], [-4.387, 10.889, -9.202], [-4.359, 4.366, -7.676], [-4.363, 8.711, -7.656], [-0.007, 0.029, -7.687], [-0.001, 4.336, -7.685], [0.012, 8.704, -7.675], [-6.537, 4.358, -6.152], [2.179, 4.358, -6.152], [2.179, 8.716, -6.152], [-2.179, 4.358, -6.152], [-2.179, 8.716, -6.152], [-2.179, 10.896, -4.608], [-6.537, 6.537, -4.608], [2.179, 6.537, -4.608], [-2.179, 2.179, -4.608], [-2.179, 6.537, -4.608], [-4.358, 2.179, -3.064], [-4.358, 6.537, -3.064], [-4.358, 10.896, -3.064], [0.0, 2.179, -3.064], [0.0, 6.537, -3.064], [-4.358, 4.358, -1.532], [-4.358, 8.716, -1.532], [0.0, 0.0, -1.532], [0.0, 4.358, -1.532], [0.0, 8.716, -1.532], [-6.537, 4.358, 0.0], [2.179, 4.358, 0.0], [2.179, 8.716, 0.0], [-2.179, 4.358, 0.0], [-2.179, 8.716, 0.0], [-2.179, 10.896, 1.544], [-6.537, 6.537, 1.544], [2.179, 6.537, 1.544], [-2.179, 2.179, 1.544], [-2.179, 6.537, 1.544], [-4.358, 2.179, 3.088], [-4.358, 6.537, 3.088], [-4.358, 10.896, 3.088], [0.0, 2.179, 3.088], [0.0, 6.537, 3.088], [-4.358, 4.358, 4.62], [-4.358, 8.716, 4.62], [0.0, 0.0, 4.62], [0.0, 4.358, 4.62], [0.0, 8.716, 4.62], [-6.537, 4.358, 6.152], [2.179, 4.358, 6.152], [2.179, 8.716, 6.152], [-2.179, 4.358, 6.152], [-2.179, 8.716, 6.152], [-2.229, 10.889, 7.685], [-6.538, 6.539, 7.676], [2.193, 6.539, 7.692], [-2.172, 2.176, 7.652], [-2.164, 6.547, 7.677], [-0.0, 10.851, 9.183], [-0.02, 2.133, 9.206], [-4.341, 6.599, 9.209], [-4.382, 10.905, 9.288], [0.004, 6.503, 9.265], [-4.222, 4.368, 10.606], [-0.082, 4.251, 10.75], [0.038, 8.722, 10.758], [-4.365, 13.083, 10.809], [-4.459, 8.75, 10.821], [-6.38, 4.565, 12.225], [-2.219, 8.798, 12.397], [-2.251, 4.292, 12.486], [2.017, 4.279, 12.488], [2.238, 8.663, 12.537], [-0.272, 6.539, 12.962], [0.114, 10.827, 13.275], [-4.405, 6.71, 13.423], [0.103, 1.94, 13.839], [-2.921, 11.278, 14.22], [2.797, 6.372, 14.614], [-2.681, 6.089, 16.048], [-2.023, 2.871, 16.138], [-5.997, 5.198, 16.12], [0.235, 7.348, 16.153], [1.339, 3.927, 16.202], [-3.968, 8.934, 16.278], [-0.705, 10.457, 16.376], [3.834, 8.673, 16.462], [2.582, 6.163, 18.568], [1.539, 9.462, 18.721], [-1.795, 8.205, 18.694], [-2.83, 11.613, 18.659], [0.465, 1.91, 18.824], [-0.639, 5.049, 18.647], [-3.869, 4.066, 18.702], [-5.085, 7.205, 18.698], [0.435, 7.203, 21.046], [3.698, 8.304, 21.134], [-3.967, 9.44, 21.106], [-0.735, 10.488, 21.071], [-1.733, 2.855, 21.129], [1.487, 4.001, 21.171], [-6.148, 4.989, 21.157], [-2.852, 6.166, 21.135], [2.463, 6.198, 23.537], [1.448, 9.45, 23.552], [-1.65, 8.217, 23.554], [-2.838, 11.505, 23.577], [0.387, 1.732, 23.647], [-0.681, 5.012, 23.592], [-3.831, 3.906, 23.434], [-4.988, 7.21, 23.505]]}, "structure_relaxed_in_r2scan": {"lattice_angstrom": [[4.358, 8.716, 0.0], [-8.716, 4.358, 0.0], [0.777, -2.124, 42.29]], "species": ["Pb", "Pb", "Pb", "Pb", "Pb", "Pb", "Pb", "Pb", "Y", "Pb", "Y", "Y", "Y", "Y", "Sb", "Sb", "Sb", "Sb", "Sb", "Al", "Al", "Al", "Al", "Al", "Sb", "Sb", "Sb", "Sb", "Sb", "Ga", "Ga", "Ga", "Ga", "Ga", "Sb", "Sb", "Sb", "Sb", "Sb", "Al", "Al", "Al", "Al", "Al", "Sb", "Sb", "Sb", "Sb", "Sb", "Ga", "Ga", "Ga", "Ga", "Ga", "Sb", "Sb", "Sb", "Sb", "Sb", "Al", "Al", "Al", "Al", "Al", "Sb", "Sb", "Sb", "Sb", "Sb", "Ga", "Ga", "Ga", "Ga", "Ga", "Sb", "Sb", "Sb", "Sb", "Sb", "Al", "Al", "Al", "Al", "Al", "Sb", "Sb", "Sb", "Sb", "Sb", "Ga", "Ga", "Ga", "Ga", "Ga", "Sb", "Sb", "Sb", "Sb", "Sb", "Y", "Y", "Y", "Y", "Pb", "Y", "Pb", "Pb", "Pb", "Pb", "Pb", "Pb", "Pb", "Pb", "Y", "Pb", "Y", "Pb", "Y", "Pb", "Y", "Pb", "Pb", "Pb", "Pb", "Pb", "Pb", "Pb", "Pb", "Pb", "Y", "Pb", "Y", "Pb", "Y", "Pb", "Y", "Pb"], "cartesian_positions_angstrom": [[-6.657, 7.05, -16.517], [-4.795, 11.546, -16.419], [0.831, 6.139, -16.325], [-1.97, 1.758, -16.247], [-2.582, 5.126, -16.308], [-5.702, 3.762, -16.179], [-3.682, 8.526, -16.21], [-0.441, 9.117, -16.144], [-0.234, 3.695, -14.575], [-8.287, 5.074, -14.238], [-4.612, 6.354, -14.032], [-4.206, 2.252, -13.563], [-4.338, 10.779, -13.377], [0.008, 6.87, -13.315], [2.131, 4.368, -12.532], [-2.268, 4.548, -12.436], [-2.212, 8.772, -12.434], [2.217, 8.712, -12.37], [-6.246, 4.235, -12.186], [-2.141, 2.267, -10.832], [-6.535, 6.59, -10.825], [2.141, 6.501, -10.762], [-2.263, 6.623, -10.733], [-2.13, 10.796, -10.644], [0.01, 2.19, -9.27], [-0.036, 6.528, -9.223], [-4.411, 6.569, -9.195], [-4.284, 2.16, -9.19], [-4.383, 10.886, -9.216], [-4.358, 4.364, -7.685], [-4.363, 8.724, -7.663], [-0.005, 0.019, -7.704], [-0.005, 4.341, -7.694], [0.014, 8.703, -7.672], [-6.537, 4.358, -6.152], [2.179, 4.358, -6.152], [2.179, 8.716, -6.152], [-2.179, 4.358, -6.152], [-2.179, 8.716, -6.152], [-2.179, 10.896, -4.608], [-6.537, 6.537, -4.608], [2.179, 6.537, -4.608], [-2.179, 2.179, -4.608], [-2.179, 6.537, -4.608], [-4.358, 2.179, -3.064], [-4.358, 6.537, -3.064], [-4.358, 10.896, -3.064], [0.0, 2.179, -3.064], [0.0, 6.537, -3.064], [-4.358, 4.358, -1.532], [-4.358, 8.716, -1.532], [0.0, 0.0, -1.532], [0.0, 4.358, -1.532], [0.0, 8.716, -1.532], [-6.537, 4.358, 0.0], [2.179, 4.358, 0.0], [2.179, 8.716, 0.0], [-2.179, 4.358, 0.0], [-2.179, 8.716, 0.0], [-2.179, 10.896, 1.544], [-6.537, 6.537, 1.544], [2.179, 6.537, 1.544], [-2.179, 2.179, 1.544], [-2.179, 6.537, 1.544], [-4.358, 2.179, 3.088], [-4.358, 6.537, 3.088], [-4.358, 10.896, 3.088], [0.0, 2.179, 3.088], [0.0, 6.537, 3.088], [-4.358, 4.358, 4.62], [-4.358, 8.716, 4.62], [0.0, 0.0, 4.62], [0.0, 4.358, 4.62], [0.0, 8.716, 4.62], [-6.537, 4.358, 6.152], [2.179, 4.358, 6.152], [2.179, 8.716, 6.152], [-2.179, 4.358, 6.152], [-2.179, 8.716, 6.152], [-2.25, 10.892, 7.714], [-6.582, 6.537, 7.69], [2.172, 6.538, 7.702], [-2.198, 2.175, 7.671], [-2.2, 6.552, 7.675], [-0.024, 10.935, 9.201], [-0.059, 2.135, 9.23], [-4.382, 6.618, 9.187], [-4.417, 10.914, 9.293], [-0.033, 6.515, 9.223], [-4.182, 4.458, 10.683], [-0.177, 4.27, 10.769], [-0.033, 8.743, 10.725], [-4.411, 13.083, 10.864], [-4.59, 8.752, 10.823], [-6.401, 4.6, 12.174], [-2.437, 8.77, 12.4], [-2.239, 4.367, 12.565], [1.91, 4.227, 12.46], [2.562, 8.715, 12.879], [-0.141, 6.768, 12.78], [0.156, 10.7, 12.873], [-4.405, 6.663, 13.489], [0.384, 1.858, 14.147], [-2.762, 11.309, 14.242], [2.908, 6.187, 14.559], [-2.677, 6.068, 16.097], [-1.923, 2.876, 16.171], [-5.918, 5.138, 16.265], [0.311, 7.296, 16.087], [1.503, 3.91, 16.402], [-3.847, 8.948, 16.353], [-0.519, 10.416, 16.22], [3.789, 8.523, 16.523], [2.58, 6.178, 18.572], [1.595, 9.459, 18.745], [-1.637, 8.271, 18.667], [-2.794, 11.556, 18.623], [0.455, 1.892, 18.798], [-0.7, 5.068, 18.613], [-3.918, 3.944, 18.687], [-5.018, 7.181, 18.752], [0.46, 7.171, 21.114], [3.717, 8.31, 21.147], [-3.943, 9.414, 21.099], [-0.692, 10.516, 21.135], [-1.693, 2.87, 21.137], [1.497, 3.984, 21.205], [-6.166, 5.006, 21.14], [-2.816, 6.161, 21.129], [2.549, 6.204, 23.608], [1.479, 9.446, 23.521], [-1.653, 8.312, 23.58], [-2.838, 11.564, 23.578], [0.391, 1.704, 23.72], [-0.671, 5.05, 23.634], [-3.848, 3.912, 23.465], [-4.966, 7.219, 23.512]]}}], "notes_on_the_results": {"notes": ["in cell 1 the two interfaces together are rich in the semiconductor's anions, as the search could choose among a face's endings and add atoms; a real contact with fewer to draw on could have another barrier", "at electron barriers under 0.15 eV the Fermi level is inside r²SCAN's own conduction band, whose electrons may hold the barrier up", "a negative interface energy may mean that the two crystals gain by reacting, or may come from where a free chemical potential was put in its range. The barrier is that of the arrangements found, and another search could give a different one", "the search could add or remove atoms at the chemical potentials given, as if from a reservoir, and the interface energy includes what that gained; had the two crystals been their only source, with pure elements left over or the alloy's proportions shifted, the same cells would give 0.46 J/m², or less if those elements reacted in turn", "along (001) this ordered alloy is a stack of pure planes, and the search tried only three of each face's four endings, so which parent compound's layer meets the contact, and a surplus of up to a plane, may come from that limit or from only a slight preference"]}, "run_times": ["structure search with the learned potential PET-MAD (137 atoms): 449 s on 16 vCPUs (Intel Xeon).", "r²SCAN relaxation in our DFT code (137 atoms): 294 s on 16 vCPUs (AMD EPYC).", "r²SCAN single point in our DFT code (137 atoms): 413 s on 60 vCPUs (AMD EPYC)."]}